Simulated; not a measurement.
{"formula": "Ba3Si2As4", "space_group": "C2/c", "property": "self-trapping of a carrier as a small polaron", "of": {"carrier": "electron"}, "method": {"name": "r²SCAN+rVV10 supercell at one k-point, searched from several distortions in PBEsol, with the carrier's self-interaction avoided by taking its energy from an orbital of the distorted, neutral cell and its forces from a run with a twentieth of it", "program": "VASP 6.6.1, with our DFT code for the permittivities", "known_error": "In 34 cases in oxides and halides, of which only three were free holes, it agreed with measurement on whether a carrier traps itself."}, "notes": ["Only a few of the crystal's bonds and sites were distorted, so a trap elsewhere isn't ruled out."], "caution": "The crystal's structure or ground state is in some doubt; see the notes after the results.", "values": {"trapping_energy_eV": 0.0}, "structure": {"cell": {"a": 9.566, "b": 17.481, "c": 7.718, "beta": 122.58}, "sites": [["Ba", "4e", 0, 0.0565, 0.25], ["Ba", "4e", 0, 0.5659, 0.25], ["Ba", "4e", 0, 0.8097, 0.25], ["Si", "8f", 0.148, 0.3186, 0.3435], ["As", "8f", 0.2394, 0.4276, 0.2545], ["As", "8f", 0.2455, 0.198, 0.2945]], "relaxed_in": "r²SCAN+rVV10", "starting_structure": "a measured one from the Crystallography Open Database"}, "ground_state": {"method": "r²SCAN+rVV10", "program": "our DFT code", "energy_above_hull_meV_per_atom": 0, "magnetic_order": "none"}, "notes_on_the_results": {"notes": ["The supercell has 54 atoms, and its images lie 10.9 Å apart. In that cell, at one mean-value k-point, away from Γ, VASP relaxed four starting distortions with PBEsol, in which none bound the electron, and then the likeliest of them with r²SCAN+rVV10. In r²SCAN+rVV10, at that k-point, the undistorted cell's lowest empty orbital is 70% on Ba, 22% on As and 8% on Si, counting only what lies within spheres about the atoms, which would miss much of it if it is s-like.", "No self-trapped electron was found. From the likeliest starting structure it spread too far to count as localised in both functionals, even when the forces that it exerts on the atoms were artificially increased. So the trapping energy is given as 0. A large polaron, wider than the cell, isn't ruled out.", "A starting distortion around a single atom was calculated for Ba, and for no other element. A lower state may have been missed, since the starting structures covered not the site of Si.", "The remaining notes are on the crystal's structure and ground state.", "At its size, the gap in r²SCAN+rVV10 is typically 20 to 40% too narrow, by our tests, and can be under half the real one."]}, "run_times": {"this_property": ["Our DFT code, r²SCAN single point (18 atoms, 3×3×3 k-mesh): 14 s on 4 vCPUs (AMD EPYC).", "Our DFT code, r²SCAN single point (18 atoms, 80 k-points): 10 s on 16 vCPUs (AMD EPYC).", "Our DFT code, r²SCAN single point with band energies, 4 runs (18 atoms, 3×3×3 k-mesh): from 8 s (bands at 15 k-points) to 19 s (bands at 71 k-points) on 16 vCPUs (AMD EPYC), summing to 46 s.", "Our DFT code, r²SCAN DFPT Γ-point phonons, permittivity and Born charges with their ground state (18 atoms, 48 k-points, further k-points of its own for the field's response): 9 s on one H100 GPU."]}}